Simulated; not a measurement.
{"formula": "ZnV2O6", "space_group": "C2/m", "property": "core-level shift in X-ray photoemission", "of": {"line": "Zn 2p", "reference": "zinc, in space group 194"}, "method": {"name": "r²SCAN without spin–orbit coupling, with a core electron taken out of one atom in a supercell of 54 atoms, and the valence electrons relaxed (ΔSCF). Our own script subtracts the reference crystal's result", "program": "VASP 6.6.1, with our DFT code and pydefect 0.10.1 for a charged supercell's images", "known_error": "In our tests on 16 lines of oxides with a gap, 11 shifts were 0.4 to 1.5 eV above the measured ones, by 1.1 on average, and the others, which were Ti's and those of the narrow-gap Bi₂O₂Se, were up to 0.8 below them."}, "notes": ["The hole leaves the supercell charged. The screening part includes a correction of +0.46 eV for its periodic images, with the electrons' permittivity of 4.7 to 5.9 that our DFT code gives in r²SCAN.", "Counted from the valence band's top, as the known error's measurements of such crystals are too, a shift tells as much of that top as of the atom's charge. Counted from the Fermi level, as most spectra are, the line would lie higher by up to that top's real distance from the conduction band. The top is r²SCAN's, whose error differs between kinds of state, so a small shift between two crystals with unlike tops may be the functional's.", "A positive shift is a higher binding energy than the reference's. The initial-state part is from the level's depth in the ground state, and the screening part is positive where the hole is screened less well than in the reference. Satellites, vibrations and surfaces are left out.", "The level's depth is from the crystal's own cell, and the screening part from two runs of the supercell with the same settings, with the hole and without. There the hole's atom is a species of its own, and the others may have softer PAW files.", "The reference was calculated at its measured structure.", "The remaining notes are on the crystal's structure and ground state.", "A measured crystal that otherwise matches it is reported with a distortion to a lower symmetry, which the calculated one lacks.", "In our tests on thirteen oxides of pentavalent V, the gap in r²SCAN was from 13% narrower than the measured one to 30% wider, and more often wider."], "structure": {"cell": {"a": 9.265, "b": 3.478, "c": 6.633, "beta": 110.35}, "sites": [["Zn", "2a", 0, 0, 0], ["V", "4i", 0.1958, 0, 0.6607], ["O", "4i", 0.0379, 0, 0.7276], ["O", "4i", 0.3059, 0, 0.4325], ["O", "4i", 0.3458, 0, 0.8888]], "relaxed_in": "r²SCAN", "starting_structure": "a measured one from the Crystallography Open Database"}, "values": {"binding_energy_from_the_valence_band_top_eV": 1019.53, "binding_energy_shift_eV": -2.27, "initial_state_part_eV": -4.08, "screening_part_eV": 1.81, "counted_from": "the valence band's top", "reference_counted_from": "the Fermi level"}, "ground_state": {"method": "r²SCAN", "program": "our DFT code", "energy_above_hull_meV_per_atom": 4, "magnetic_order": "none"}, "notes_on_the_results": {"notes": ["The remaining notes are on the crystal's structure and ground state.", "The crystal's relaxation began in space group C2 with 9 atoms in the primitive cell, and ended within 0.03 Å of the higher symmetry of space group C2/m."]}, "run_times": {"this_property": ["Our DFT code, r²SCAN DFPT permittivity and Born charges with their ground state (9 atoms, 200 k-points, 800-point k-mesh for the field's response in a reduced basis): 94 s on 16 vCPUs (AMD EPYC).", "pydefect, image-charge correction: 1 s on 4 vCPUs (Intel Xeon).", "Its runs, timed or not, include those on its reference."]}}